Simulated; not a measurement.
{"formula": "Cs2CaPaSe4", "space_group": "P2/m", "property": "magnetic ordering temperature, exchange couplings and magnons", "method": {"name": "r²SCAN linear response, with a classical Monte Carlo", "program": "The DFT code and UppASD 6.0.2", "known_error": "Our tests had too few crystals with such spins to give its error."}, "notes": ["These values belong to the calculated collinear order, which may well not be the real one, and another order would have others.", "The spins are turned slightly, with all the electrons free to relax, and the energy is mapped on E = −Σ J e·e over pairs of unit vectors, so a positive J favours parallel spins.", "The response is on a k-mesh of 60 points, with 172 empty bands and a smearing of 0.05 eV.", "The Curie–Weiss temperature is much rougher than an ordering temperature, and can have the wrong sign where couplings compete.", "With the same couplings, quantum spins S would have mean-field and Curie–Weiss temperatures (S + 1)/S times as large as these classical ones.", "The remaining notes are on the crystal's structure and ground state.", "Few compounds of Pa have been made, so a missing competing phase is likelier than usual.", "A partly filled 5f shell has several states in r²SCAN, and a calculation can end in one that is up to 0.1 eV per atom above the lowest, with another gap and another ranking of the magnetic orders.", "r²SCAN puts the filled 5f levels of protactinium too high and the empty ones too low, so the real gap may be much wider than r²SCAN's.", "With spin–orbit coupling a gap in r²SCAN+rVV10 is usually too narrow, so it needn't be nearer the real one than the gap without.", "r²SCAN+rVV10 can choose the wrong magnetic order, or give one to a crystal that really has none."], "caution": "Some of these results are doubtful; see the notes after them.", "structure": {"cell": {"a": 7.418, "b": 4.339, "c": 8.666, "beta": 106.77}, "sites": [["Cs", "1a", 0, 0, 0], ["Cs", "1e", 0.5, 0.5, 0], ["Ca", "1f", 0, 0.5, 0.5], ["Pa", "1g", 0.5, 0, 0.5], ["Se", "2m", 0.2424, 0, 0.6873], ["Se", "2n", 0.2796, 0.5, 0.3115]], "relaxed_in": "r²SCAN+rVV10", "starting_structure": "a calculated one from the Alexandria database"}, "values": {"neel_temperature_K": null}, "ground_state": {"method": "r²SCAN+rVV10", "program": "dft", "energy_above_hull_meV_per_atom": 0, "magnetic_order": "antiferromagnetic"}, "notes_on_the_results": {"notes": ["Because of the f moments of Pa, none of the figures below is given as a value.", "In this calculation it is an insulator. Its spins are Pa 1.01 μB, with what they induce around them. Spin–orbit coupling is left out, and the functional describes the f moments of Pa badly, so what follows may be far from the truth.", "The chief couplings in meV, each with the first atom's number of such neighbours and how their spins lie: Pa–Pa −0.50 (2 at 4.34 Å, opposed), +0.22 (2 at 7.42 Å, parallel), −0.05 (4 at 8.59 Å, opposed), −0.07 (2 at 8.67 Å, parallel), +0.01 (2 at 8.67 Å, opposed).", "All of one atom's couplings add up to: Pa +1.50 meV. In such a sum each counts as positive where it favours this order. The model fades them out between 7 and 14 Å, and each sum is of the faded ones, though the chief couplings are given whole. In the model, parallel spins lie 1.2 meV per spin above this order, with the structure held.", "Cooled in UppASD, the model ends in another collinear order, 0.01 meV per spin below this order. That gain is 2.0% of the cooled state's energy. In that state the Pa–Pa pairs at 8.67 Å that are opposed in this order have a mean cosine of +1.00, and the Pa–Pa pairs at 9.69 Å that are parallel in this order have a mean cosine of −1.00.", "In a classical Monte Carlo (UppASD) the cooled state orders at 3.0 K, against 5.9 K in mean field. That state isn't the collinear order that was calculated. The Curie–Weiss temperature is −3.3 K for these classical spins.", "In our tests this response put near neighbours' couplings up to about 4 meV too far in favour of the order that it started from. With couplings as weak as these, that can decide whether the order is stable, and raise its temperature and its magnons' energies and speeds.", "The remaining notes are on the crystal's structure and ground state.", "The ground state's moments on protactinium are the spins alone, without the orbital moments that spin–orbit coupling brings. The real moments on protactinium, and their order, may be quite different, or they may vanish."]}, "run_times": {"this_property": ["r²SCAN single point (16 atoms, 32 k-points, spin-polarised, light settings): 14 s on 16 vCPUs (Intel Xeon).", "r²SCAN single point with exchange couplings (16 atoms, 60 k-points, spin-polarised): 6.3 min on 32 vCPUs (Intel Xeon).", "UppASD, classical Heisenberg Monte Carlo temperature scan with the model's ground state (2 spins and 42 couplings per cell, supercells of some thousands of spins): 44 s on 16 vCPUs (AMD EPYC).", "Together these used 3.6 vCPU-hours."]}}